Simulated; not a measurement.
{"formula": "GaF3", "space_group": "Pm-3m", "property": "spin–orbit splittings at the band edges", "method": {"name": "r²SCAN with spin–orbit coupling", "program": "dft", "known_error": "In our tests on 11 semiconductors with no atom heavier than tellurium, r²SCAN's split-off energies were typically 5% under the measured ones (in Carrier and Wei, arXiv:cond-mat/0403409), while its gaps are usually too narrow, and its spin splittings have had only one test against measurement (Sakano et al., arXiv:1205.3005)."}, "notes": ["The bands, and so the gap, were made self-consistent with spin–orbit coupling, with no atom moved.", "The crystal has an inversion, which with time reversal keeps every level twofold, so no band's spins are split.", "The remaining notes are on the crystal's structure and ground state.", "The gap of a halide in r²SCAN is typically 25 to 35% too narrow, by our tests."], "structure": {"cell": {"a": 3.761}, "sites": [["Ga", "1a", 0, 0, 0], ["F", "3d", 0.5, 0, 0]], "relaxed_in": "r²SCAN", "starting_structure": "a calculated one from the Alexandria database"}, "values": {"r²SCAN_gap_without_the_coupling_eV": 5.58, "r²SCAN_gap_with_the_coupling_eV": 5.57, "valence_top_at": "R", "conduction_bottom_at": "Γ", "valence_split_off_energy_eV": 0.034, "valence_spin_splitting_meV": 0, "valence_spin_splitting_coefficient_α_eV_Å": 0, "conduction_spin_splitting_meV": 0, "conduction_spin_splitting_coefficient_α_eV_Å": 0}, "measured": ["Measured on GaF3 (R-3c): band gap 9.8 eV."], "ground_state": {"method": "r²SCAN", "program": "dft", "energy_above_hull_meV_per_atom": 29, "magnetic_order": "none"}, "notes_on_the_results": {"notes": ["Without the coupling, the valence edge at R is a threefold level. With it, the edge there is fourfold, counting spins, and a twofold level lies 34 meV lower, which is the split-off energy.", "Without the coupling, the conduction edge isn't a threefold level that lies clear of the other bands, so it gets no split-off energy.", "The remaining notes are on the crystal's structure and ground state.", "The crystal lies 29 meV per atom above another structure of this formula, a measured one (COD 8100893) in space group R-3c."]}, "run_times": {"this_property": ["r²SCAN+SOC single point with band energies (4 atoms, 256 k-points, with a search for the band edges over many further k-points): 6 s on 4 vCPUs (AMD EPYC)."]}}